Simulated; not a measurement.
{"formula": "K2InNpO6", "space_group": "Fm-3m", "property": "orbital make-up of the electronic states", "method": {"name": "r²SCAN, with Löwdin's projections of the states", "program": "our DFT code", "known_error": "In our tests on 61 crystals, our DFT code and VASP agreed within 0.05 eV on a centre and 1 point on a share nine times in ten, but another choice of orbitals often changes a share by 10 to 60% of itself, and typically moves a centre by 0.1 eV, or by 0.3 for an early metal's d and 0.7 for a metal's p."}, "notes": ["Our DFT code projects the states on free atoms' orbitals, made orthogonal by Löwdin's method, and our own script averages over energy, so counts and shares are approximate.", "A shell's centre is the mean energy of the middle 80% of its filled states, over all its element's atoms, and its marks are the means around their 10% and 90% points. Its count includes its share of the bonds, so a formally empty shell has one too.", "What a shell has below the lowest energy that is counted, as in the 2s bands of N, O and F, is left out, so its count can be short.", "Energies are from the valence-band top, and states are counted down to −12 eV, or −17 for K 3p and In 5s. A shell may have gaps between its marks, so its centre is a mean and needn't be a level. Weight in a distant band can pull a mark far out, and the centre too.", "In reality the 5f states of Np are much changed by spin–orbit coupling and by correlation, which are left out, so their figures are only a rough guide.", "The shares of the highest filled and the lowest empty state are means over any states that are degenerate with them. Those within 0.3 eV can differ, since a flatter band nearby can outweigh that state.", "The rest of the states lies in shells that aren't named, such as most elements' outer s, or in no orbital, as between the atoms. Most metals' empty p shells aren't projected on, so their neighbours' counts and shares take in part of that weight.", "The d shell of Np is wide enough to take in part of the neighbours' states, so its weight in the filled states can be too high.", "These states are calculated without spin–orbit coupling, which would split In 5p.", "The remaining notes are on the crystal's structure and ground state.", "Where empty 5f levels set the gap, that in r²SCAN can be far narrower than a hybrid functional's, and we haven't tested it against measurement.", "With spin–orbit coupling a gap in r²SCAN is usually too narrow, so it needn't be nearer the real one than the gap without."], "structure": {"cell": {"a": 8.348}, "sites": [["K", "8c", 0.25, 0.25, 0.25], ["In", "4a", 0, 0, 0], ["Np", "4b", 0.5, 0.5, 0.5], ["O", "24e", 0.2589, 0, 0]], "relaxed_in": "r²SCAN", "starting_structure": "a calculated one from the Alexandria database"}, "values": {"filled_shells": {"K 3p": {"electrons_per_atom": 6.0, "centre_eV": -11.42, "lower_mark_eV": -11.5, "upper_mark_eV": -11.4}, "In 5s": {"electrons_per_atom": 0.6, "centre_eV": -5.31, "lower_mark_eV": -12.0, "upper_mark_eV": -2.5}, "In 5p": {"electrons_per_atom": 0.7, "centre_eV": -3.27, "lower_mark_eV": -4.8, "upper_mark_eV": -1.3}, "Np 6d": {"electrons_per_atom": 1.8, "centre_eV": -3.01, "lower_mark_eV": -4.7, "upper_mark_eV": -2.4}, "Np 5f": {"electrons_per_atom": 3.5, "centre_eV": -2.1, "lower_mark_eV": -3.2, "upper_mark_eV": -1.1}, "O 2p": {"electrons_per_atom": 4.7, "centre_eV": -1.86, "lower_mark_eV": -3.8, "upper_mark_eV": -0.3}}, "shares_within_0.3_eV_of_the_valence_band_top_percent": {"O 2p": 88, "Np 5f": 5, "the rest": 6}, "shares_within_0.3_eV_of_the_conduction_band_bottom_percent": {"Np 5f": 100}, "shares_of_the_highest_filled_state_percent": {"O 2p": 81, "Np 5f": 11, "the rest": 9}, "shares_of_the_lowest_empty_state_percent": {"Np 5f": 100}}, "ground_state": {"method": "r²SCAN", "program": "our DFT code", "energy_above_hull_meV_per_atom": 36, "magnetic_order": "none"}, "notes_on_the_results": {"notes": ["The highest energy at which K 3p holds most of the states is −11.32 eV, and the next band begins 5.50 eV above that."]}, "run_times": {"this_property": ["Our DFT code, r²SCAN single point with density of states (10 atoms, 5×5×5 k-mesh, 12×12×12 k-mesh for the density of states): 5 s on 16 vCPUs (AMD EPYC)."]}}